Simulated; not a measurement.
{"material": "Cr₃Si on F-terminated diamond(111)", "family": "contacts to diamond", "design": {"semiconductor": "diamond", "face": "(111)", "contact": "Cr3Si", "termination": "F"}, "name": "Cr₃Si on F-terminated diamond(111)", "semiconductor": "diamond", "semiconductor_face": "(111)", "contact": "Cr3Si", "contact_structure": "A15", "contact_space_group": "Pm-3n", "spin": "none, so any magnetic order is left out", "terminating_element": "F", "segregated_element": null, "method": "Periodic cells of alternating semiconductor and contact, each with two interfaces and its own orientation of the contact, which takes the strain. The learned potential PET-MAD chose each cell's endings and arrangement. Our DFT code then relaxed all but the semiconductor's middle in r²SCAN (PAW, 480 eV). A barrier joins r²SCAN's Fermi level to the bulk's HSE06 band edges through the electrostatic potential in that middle, with spin–orbit coupling in the valence edge. It and the interface energy are means of the cell's two interfaces. The interface energy is against the bulk semiconductor and the strained contact, whose strain energy is the learned potential's, at the chemical potentials given, which are in the middle of any range that is left free, and against the pure element for any added atoms. That with no reservoir has each cell at the potentials that favour it least, of those that the two crystals allow. A relaxation has settled once its forces are under 0.12 eV/Å and the next step promises under 0.03 eV, or once they are under 0.35 eV/Å and two steps have gained under 0.03 eV.", "check_against_measurements": {"summary": "This method failed its comparison with measurements on such contacts. Against published hole barriers of 38 contacts on bare or terminated diamond, it was 0.62 eV off (root mean square), and 0.31 eV too high on average. The difference between two contacts or terminations was 0.66 eV off, which ties with the 0.67 eV of predicting none. Compounds and interface energies are unchecked. That comparison came before terminated faces were made to keep their order, and a rerun of most of those cases was no better. The calculated gap is 5.30 eV, against a measured 5.47 (as quoted by Baumann and Nemanich, Journal of Applied Physics 83, 2072, 1998). So these values are this method's, and aren't known to be a real contact's.", "properties": {}}, "notes": ["with one cell, the barrier is that of the arrangement found, and another search could give a different one", "the interface energy includes the added atoms' binding, against their own gas or crystal, so it can be negative", "every interface is clean and at 0 K; the search lets the outer 3 to 4 Å of each crystal mix, which for a reactive metal can take up most or all of the contact, as that may be only 11 Å thick", "the search is short and can miss the lowest arrangement, and the barriers have no image lowering or band bending", "the k-mesh is shifted to leave out the zone's centre, so states at a band's very edge aren't sampled; a negative barrier means that the Fermi level lies in the band, and its size is rough", "VASP supplied the band edges' small steps from the k-mesh to the true extrema, and the spin–orbit shift", "each face has one terminating atom for each of its outer atoms, and the search favoured arrangements that keep that layer on it under the contact"], "electron_barrier_eV": 0.51, "hole_barrier_eV": 4.78, "hse06_band_gap_eV": 5.3, "interface_energy_J_per_m2": -2.66, "interface_energy_with_no_reservoir_J_per_m2": -2.52, "values_are": "means over the cells", "cells_without_a_result": 0, "barrier_standard_error_eV": 0.23, "barrier_standard_error_is": "from the 0.23 eV by which such a contact's cells usually scatter", "chemical_potentials_against_the_elements_eV": {"C": 0.0, "Cr": -0.23, "Si": -0.7}, "cells": [{"contact_face": "(110)", "contact_strains_percent": [-0.7, -2.6], "area_angstrom2": 54.9, "formula": "C200Cr44F20Si16", "electron_barrier_eV": 0.51, "hole_barrier_eV": 4.78, "interface_energy_J_per_m2": -2.66, "k_mesh": [6, 2, 1], "largest_force_eV_per_angstrom": 0.146, "relaxation_settled": true, "thickest_mixed_layer_angstrom": 0.0, "contact_atoms": 60, "contact_atoms_over_3.6_angstrom_from_the_semiconductors": 60, "structure_from_the_learned_potential": {"lattice_angstrom": [[0.0, 4.361, 0.0], [-12.589, 0.0, 0.0], [0.498, 0.634, 37.102]], "species": ["Cr", "Cr", "Cr", "Cr", "Cr", "Cr", "Cr", "Cr", "Cr", "Cr", "Cr", "Cr", "Si", "Si", "Si", "Si", "Cr", "Cr", "Cr", "Cr", "F", "F", "F", "F", "F", "F", "F", "F", "F", "F", "C", "C", "C", "C", "C", "C", "C", "C", "C", "C", "C", "C", "C", "C", "C", "C", "C", "C", "C", "C", "C", "C", "C", "C", "C", "C", "C", "C", "C", "C", "C", "C", "C", "C", "C", "C", "C", "C", "C", "C", "C", "C", "C", "C", "C", "C", "C", "C", "C", "C", "C", "C", "C", "C", "C", "C", "C", "C", "C", "C", "C", "C", "C", "C", "C", "C", "C", "C", "C", "C", "C", "C", "C", "C", "C", "C", "C", "C", "C", "C", "C", "C", "C", "C", "C", "C", "C", "C", "C", "C", "C", "C", "C", "C", "C", "C", "C", "C", "C", "C", "C", "C", "C", "C", "C", "C", "C", "C", "C", "C", "C", "C", "C", "C", "C", "C", "C", "C", "C", "C", "C", "C", "C", "C", "C", "C", "C", "C", "C", "C", "C", "C", "C", "C", "C", "C", "C", "C", "C", "C", "C", "C", "C", "C", "C", "C", "C", "C", "C", "C", "C", "C", "C", "C", "C", "C", "C", "C", "C", "C", "C", "C", "C", "C", "C", "C", "C", "C", "C", "C", "C", "C", "C", "C", "C", "C", "C", "C", "C", "C", "C", "C", "C", "C", "C", "C", "C", "C", "C", "C", "C", "C", "C", "C", "C", "C", "C", "C", "C", "C", "F", "F", "F", "F", "F", "F", "F", "F", "F", "F", "Cr", "Cr", "Cr", "Cr", "Si", "Si", "Si", "Si", "Cr", "Cr", "Cr", "Cr", "Cr", "Cr", "Cr", "Cr", "Cr", "Cr", "Cr", "Cr", "Si", "Si", "Si", "Si", "Cr", "Cr", "Cr", "Cr", "Cr", "Cr", "Cr", "Cr", "Cr", "Cr", "Cr", "Cr", "Si", "Si", "Si", "Si"], "cartesian_positions_angstrom": [[-0.433, 0.062, -17.179], [-11.412, 2.244, -17.181], [-6.726, 0.062, -17.18], [-5.116, 2.244, -17.176], [-9.068, 1.152, -16.39], [-9.069, 3.333, -16.388], [-2.774, 1.152, -16.382], [-2.774, 3.334, -16.382], [-5.055, 0.064, -15.59], [-6.786, 2.242, -15.587], [-11.339, 0.062, -15.583], [-0.505, 2.243, -15.574], [-4.426, 2.244, -14.77], [-10.737, 2.24, -14.773], [-7.412, 0.062, -14.772], [-1.106, 0.063, -14.767], [-8.452, 2.242, -14.122], [-9.701, 0.058, -14.108], [-3.384, 0.061, -14.094], [-2.133, 2.243, -14.086], [-1.258, 2.184, -11.931], [-10.064, 0.001, -11.935], [-5.022, 4.362, -11.903], [-8.804, 2.173, -11.922], [-0.002, 4.366, -11.907], [-11.348, 2.186, -11.902], [-2.517, 4.362, -11.897], [-6.301, 2.184, -11.896], [-3.769, 2.184, -11.889], [-7.552, 4.363, -11.893], [-12.59, 4.36, -10.526], [-11.333, 2.179, -10.522], [-1.262, 2.181, -10.512], [-6.294, 2.184, -10.516], [-5.03, 4.361, -10.51], [-7.547, 4.362, -10.51], [-10.068, 4.358, -10.509], [-3.775, 2.183, -10.499], [-8.804, 2.182, -10.504], [-2.522, 4.363, -10.487], [-12.59, 2.908, -10.028], [-1.256, 0.727, -10.024], [-11.331, 0.724, -10.03], [-8.809, 0.726, -10.03], [-10.069, 2.904, -10.031], [-2.516, 2.906, -10.019], [-6.29, 0.73, -10.022], [-5.037, 2.91, -10.019], [-7.549, 2.91, -10.021], [-3.778, 0.731, -10.01], [-11.323, 0.72, -8.482], [-12.588, 2.905, -8.479], [-1.255, 0.726, -8.47], [-10.068, 2.904, -8.478], [-6.289, 0.726, -8.475], [-5.033, 2.906, -8.473], [-2.514, 2.905, -8.471], [-8.805, 0.724, -8.476], [-7.549, 2.904, -8.474], [-3.773, 0.725, -8.465], [-12.58, 1.453, -7.965], [-11.326, 3.629, -7.968], [-5.036, 1.453, -7.957], [-1.256, 3.63, -7.961], [-10.067, 1.449, -7.966], [-7.547, 1.45, -7.96], [-8.809, 3.631, -7.963], [-2.513, 1.452, -7.953], [-6.291, 3.632, -7.963], [-3.773, 3.631, -7.956], [-12.585, 1.448, -6.419], [-5.032, 1.45, -6.415], [-11.326, 3.631, -6.421], [-7.55, 1.453, -6.417], [-1.255, 3.628, -6.418], [-2.514, 1.449, -6.412], [-10.068, 1.454, -6.422], [-6.289, 3.634, -6.42], [-3.773, 3.63, -6.415], [-8.808, 3.633, -6.418], [-1.254, 2.174, -5.906], [-6.29, 2.18, -5.907], [-12.586, 4.355, -5.909], [-11.326, 2.177, -5.909], [-8.811, 2.18, -5.906], [-5.03, 4.358, -5.904], [-3.774, 2.178, -5.902], [-2.513, -0.006, -5.905], [-7.548, 4.359, -5.908], [-10.067, 4.359, -5.91], [-7.551, 0.001, -4.369], [-1.256, 2.175, -4.365], [-3.773, 2.178, -4.365], [-6.293, 2.18, -4.364], [-2.514, -0.005, -4.367], [-11.328, 2.179, -4.369], [-8.81, 2.181, -4.365], [-12.587, -0.002, -4.368], [-5.034, -0.002, -4.365], [-10.07, 0.002, -4.369], [-3.772, 0.724, -3.854], [-5.031, 2.906, -3.855], [-1.257, 0.722, -3.854], [-2.514, 2.903, -3.854], [-11.328, 0.725, -3.856], [0.002, 2.905, -3.856], [-8.811, 0.726, -3.854], [-10.071, 2.91, -3.856], [-6.291, 0.726, -3.855], [-7.551, 2.909, -3.854], [-3.777, 0.727, -2.313], [-5.036, 2.907, -2.313], [-1.259, 0.727, -2.313], [-2.518, 2.907, -2.313], [-11.33, 0.727, -2.313], [0.0, 2.907, -2.313], [-8.812, 0.727, -2.313], [-10.071, 2.907, -2.313], [-6.294, 0.727, -2.313], [-7.553, 2.907, -2.313], [-2.518, 1.454, -1.799], [-3.777, 3.634, -1.799], [0.0, 1.454, -1.799], [-1.259, 3.634, -1.799], [-10.071, 1.454, -1.799], [-11.33, 3.634, -1.799], [-7.553, 1.454, -1.799], [-8.812, 3.634, -1.799], [-5.036, 1.454, -1.799], [-6.294, 3.634, -1.799], [-2.518, 1.454, -0.257], [-3.777, 3.634, -0.257], [0.0, 1.454, -0.257], [-1.259, 3.634, -0.257], [-10.071, 1.454, -0.257], [-11.33, 3.634, -0.257], [-7.553, 1.454, -0.257], [-8.812, 3.634, -0.257], [-5.036, 1.454, -0.257], [-6.294, 3.634, -0.257], [-1.259, 2.18, 0.257], [-2.518, 4.361, 0.257], [-11.33, 2.18, 0.257], [0.0, 4.361, 0.257], [-8.812, 2.18, 0.257], [-10.071, 4.361, 0.257], [-6.294, 2.18, 0.257], [-7.553, 4.361, 0.257], [-3.777, 2.18, 0.257], [-5.036, 4.361, 0.257], [-1.259, 2.18, 1.799], [-2.518, 4.361, 1.799], [-11.33, 2.18, 1.799], [0.0, 4.361, 1.799], [-8.812, 2.18, 1.799], [-10.071, 4.361, 1.799], [-6.294, 2.18, 1.799], [-7.553, 4.361, 1.799], [-3.777, 2.18, 1.799], [-5.036, 4.361, 1.799], [0.0, 2.907, 2.313], [-1.259, 0.727, 2.313], [-10.071, 2.907, 2.313], [-11.33, 0.727, 2.313], [-7.553, 2.907, 2.313], [-8.812, 0.727, 2.313], [-5.036, 2.907, 2.313], [-6.294, 0.727, 2.313], [-2.518, 2.907, 2.313], [-3.777, 0.727, 2.313], [0.002, 2.908, 3.856], [-1.256, 0.726, 3.858], [-10.07, 2.911, 3.855], [-11.325, 0.728, 3.856], [-7.552, 2.91, 3.853], [-8.81, 0.729, 3.854], [-5.034, 2.908, 3.856], [-6.292, 0.728, 3.854], [-2.516, 2.907, 3.857], [-3.774, 0.726, 3.856], [-11.328, 3.636, 4.368], [-3.775, 3.633, 4.367], [-8.811, 3.635, 4.364], [-7.55, 1.456, 4.363], [-2.514, 1.452, 4.368], [0.003, 1.455, 4.363], [-10.069, 1.455, 4.365], [-6.293, 3.635, 4.366], [-1.256, 3.632, 4.366], [-5.033, 1.453, 4.366], [-7.554, 1.449, 5.903], [-6.295, 3.629, 5.904], [-8.814, 3.632, 5.904], [-11.33, 3.628, 5.912], [-10.074, 1.449, 5.905], [-2.523, 1.45, 5.909], [-5.039, 1.45, 5.906], [-3.784, 3.63, 5.909], [-1.26, 3.632, 5.908], [0.0, 1.45, 5.908], [-7.552, 4.357, 6.415], [-8.816, 2.177, 6.413], [-2.522, 4.354, 6.417], [-5.041, 4.359, 6.419], [-3.78, 2.178, 6.418], [-6.296, 2.176, 6.416], [-0.0, 4.359, 6.422], [-11.329, 2.176, 6.421], [-1.263, 2.175, 6.422], [-10.072, 4.357, 6.421], [-5.042, 4.361, 7.967], [-8.814, 2.179, 7.964], [-7.551, 0.002, 7.964], [-3.783, 2.181, 7.967], [-6.292, 2.178, 7.967], [-2.521, -0.001, 7.972], [-10.071, 4.358, 7.974], [0.002, 4.362, 7.976], [-11.33, 2.18, 7.971], [-1.261, 2.179, 7.979], [-8.807, 0.725, 8.436], [-7.554, 2.906, 8.438], [-2.526, 2.905, 8.445], [-3.782, 0.726, 8.447], [-1.261, 0.724, 8.453], [-10.07, 2.902, 8.455], [-5.037, 2.91, 8.462], [-12.588, 2.907, 8.46], [-6.298, 0.728, 8.461], [-11.327, 0.729, 8.468], [-3.767, 0.733, 9.835], [-7.561, 2.915, 9.831], [-5.025, 2.917, 9.844], [-12.584, 2.902, 9.846], [-8.818, 0.728, 9.847], [-11.32, 0.728, 9.852], [-6.311, 0.736, 9.852], [-2.504, 2.9, 9.863], [-10.067, 2.9, 9.877], [-1.255, 0.722, 9.882], [-9.208, 2.884, 12.028], [-7.963, 0.698, 12.043], [-1.647, 0.702, 12.054], [-2.891, 2.882, 12.059], [-10.242, 0.701, 12.706], [-0.606, 2.881, 12.708], [-3.936, 0.7, 12.708], [-6.916, 2.877, 12.707], [-10.839, 2.88, 13.513], [-0.006, 0.698, 13.521], [-6.291, 0.696, 13.526], [-4.557, 2.88, 13.527], [-8.572, 1.788, 14.322], [-8.571, 3.969, 14.322], [-2.277, 1.79, 14.329], [-2.277, 3.969, 14.329], [-4.623, 0.699, 15.117], [-6.229, 2.878, 15.117], [-10.916, 0.699, 15.117], [-12.523, 2.879, 15.121], [-10.149, 2.879, 15.919], [-3.853, 2.879, 15.924], [-6.996, 0.698, 15.922], [-0.7, 0.699, 15.924], [-9.365, 0.697, 16.718], [-3.07, 0.697, 16.723], [-7.781, 2.878, 16.719], [-1.485, 2.879, 16.725], [-5.425, 1.788, 17.521], [-11.719, 1.788, 17.521], [-5.424, 3.969, 17.522], [-11.719, 3.969, 17.522], [-7.782, 0.698, 18.317], [-1.487, 0.699, 18.322], [-9.364, 2.878, 18.317], [-3.067, 2.879, 18.323], [-6.994, 2.878, 19.116], [-0.7, 2.879, 19.121], [-3.852, 0.699, 19.119], [-10.147, 0.698, 19.117]]}, "structure_relaxed_in_r2scan": {"lattice_angstrom": [[0.0, 4.361, 0.0], [-12.589, 0.0, 0.0], [0.472, 0.668, 38.806]], "species": ["Cr", "Cr", "Cr", "Cr", "Cr", "Cr", "Cr", "Cr", "Cr", "Cr", "Cr", "Cr", "Si", "Si", "Si", "Si", "Cr", "Cr", "Cr", "Cr", "F", "F", "F", "F", "F", "F", "F", "F", "F", "F", "C", "C", "C", "C", "C", "C", "C", "C", "C", "C", "C", "C", "C", "C", "C", "C", "C", "C", "C", "C", "C", "C", "C", "C", "C", "C", "C", "C", "C", "C", "C", "C", "C", "C", "C", "C", "C", "C", "C", "C", "C", "C", "C", "C", "C", "C", "C", "C", "C", "C", "C", "C", "C", "C", "C", "C", "C", "C", "C", "C", "C", "C", "C", "C", "C", "C", "C", "C", "C", "C", "C", "C", "C", "C", "C", "C", "C", "C", "C", "C", "C", "C", "C", "C", "C", "C", "C", "C", "C", "C", "C", "C", "C", "C", "C", "C", "C", "C", "C", "C", "C", "C", "C", "C", "C", "C", "C", "C", "C", "C", "C", "C", "C", "C", "C", "C", "C", "C", "C", "C", "C", "C", "C", "C", "C", "C", "C", "C", "C", "C", "C", "C", "C", "C", "C", "C", "C", "C", "C", "C", "C", "C", "C", "C", "C", "C", "C", "C", "C", "C", "C", "C", "C", "C", "C", "C", "C", "C", "C", "C", "C", "C", "C", "C", "C", "C", "C", "C", "C", "C", "C", "C", "C", "C", "C", "C", "C", "C", "C", "C", "C", "C", "C", "C", "C", "C", "C", "C", "C", "C", "C", "C", "C", "C", "C", "C", "C", "C", "C", "C", "F", "F", "F", "F", "F", "F", "F", "F", "F", "F", "Cr", "Cr", "Cr", "Cr", "Si", "Si", "Si", "Si", "Cr", "Cr", "Cr", "Cr", "Cr", "Cr", "Cr", "Cr", "Cr", "Cr", "Cr", "Cr", "Si", "Si", "Si", "Si", "Cr", "Cr", "Cr", "Cr", "Cr", "Cr", "Cr", "Cr", "Cr", "Cr", "Cr", "Cr", "Si", "Si", "Si", "Si"], "cartesian_positions_angstrom": [[-0.434, 0.043, -18.109], [-11.401, 2.223, -18.11], [-6.727, 0.042, -18.104], [-5.108, 2.223, -18.105], [-9.065, 1.136, -17.326], [-9.065, 3.31, -17.326], [-2.77, 1.131, -17.327], [-2.77, 3.315, -17.327], [-5.04, 0.043, -16.507], [-6.796, 2.223, -16.506], [-11.334, 0.042, -16.513], [-0.502, 2.224, -16.512], [-4.474, 2.224, -15.584], [-10.777, 2.223, -15.586], [-7.361, 0.042, -15.583], [-1.055, 0.044, -15.583], [-8.428, 2.223, -15.143], [-9.709, 0.042, -15.137], [-3.405, 0.045, -15.146], [-2.123, 2.225, -15.146], [-1.261, 2.186, -11.891], [-10.07, -0.006, -11.892], [-5.038, 4.357, -11.89], [-8.814, 2.183, -11.892], [-0.002, 4.352, -11.89], [-11.33, 2.191, -11.89], [-2.516, 4.359, -11.89], [-6.296, 2.181, -11.891], [-3.772, 2.184, -11.887], [-7.551, 4.36, -11.89], [-12.587, 4.362, -10.53], [-11.33, 2.182, -10.53], [-1.259, 2.181, -10.529], [-6.295, 2.18, -10.531], [-5.036, 4.36, -10.529], [-7.553, 4.361, -10.53], [-10.071, 4.361, -10.528], [-3.777, 2.181, -10.526], [-8.81, 2.18, -10.527], [-2.519, 4.362, -10.527], [-12.589, 2.908, -10.028], [-1.259, 0.727, -10.028], [-11.329, 0.728, -10.025], [-8.812, 0.726, -10.026], [-10.07, 2.907, -10.028], [-2.518, 2.908, -10.028], [-6.294, 0.726, -10.026], [-5.037, 2.907, -10.025], [-7.552, 2.908, -10.026], [-3.778, 0.727, -10.025], [-11.329, 0.727, -8.478], [-12.589, 2.908, -8.481], [-1.259, 0.727, -8.48], [-10.07, 2.908, -8.48], [-6.294, 0.727, -8.479], [-5.035, 2.906, -8.478], [-2.517, 2.907, -8.48], [-8.811, 0.727, -8.479], [-7.553, 2.908, -8.479], [-3.776, 0.726, -8.478], [-12.589, 1.454, -7.967], [-11.33, 3.634, -7.966], [-5.035, 1.453, -7.964], [-1.259, 3.635, -7.966], [-10.07, 1.454, -7.966], [-7.552, 1.454, -7.965], [-8.812, 3.634, -7.965], [-2.517, 1.454, -7.964], [-6.294, 3.634, -7.965], [-3.776, 3.634, -7.965], [-12.588, 1.454, -6.425], [-5.035, 1.453, -6.423], [-11.329, 3.635, -6.424], [-7.554, 1.453, -6.424], [-1.258, 3.634, -6.424], [-2.518, 1.453, -6.423], [-10.071, 1.454, -6.424], [-6.294, 3.634, -6.424], [-3.776, 3.634, -6.423], [-8.812, 3.635, -6.424], [-1.259, 2.18, -5.911], [-6.294, 2.18, -5.911], [-12.588, 4.361, -5.91], [-11.33, 2.181, -5.91], [-8.812, 2.181, -5.91], [-5.036, 4.36, -5.909], [-3.776, 2.181, -5.908], [-2.517, -0.0, -5.908], [-7.553, 4.361, -5.909], [-10.071, 4.362, -5.909], [-7.553, -0.0, -4.368], [-1.258, 2.18, -4.369], [-3.777, 2.181, -4.367], [-6.295, 2.18, -4.369], [-2.518, 0.0, -4.367], [-11.33, 2.181, -4.368], [-8.812, 2.181, -4.369], [-12.588, 0.0, -4.368], [-5.036, -0.0, -4.367], [-10.071, 0.0, -4.367], [-3.777, 0.727, -3.854], [-5.037, 2.907, -3.854], [-1.259, 0.727, -3.854], [-2.517, 2.907, -3.854], [-11.33, 0.728, -3.854], [-0.0, 2.908, -3.854], [-8.812, 0.727, -3.854], [-10.071, 2.907, -3.854], [-6.295, 0.727, -3.854], [-7.553, 2.907, -3.854], [-3.777, 0.727, -2.313], [-5.036, 2.907, -2.313], [-1.259, 0.727, -2.313], [-2.518, 2.907, -2.313], [-11.33, 0.727, -2.313], [0.0, 2.907, -2.313], [-8.812, 0.727, -2.313], [-10.071, 2.907, -2.313], [-6.294, 0.727, -2.313], [-7.553, 2.907, -2.313], [-2.518, 1.454, -1.799], [-3.777, 3.634, -1.799], [0.0, 1.454, -1.799], [-1.259, 3.634, -1.799], [-10.071, 1.454, -1.799], [-11.33, 3.634, -1.799], [-7.553, 1.454, -1.799], [-8.812, 3.634, -1.799], [-5.036, 1.454, -1.799], [-6.294, 3.634, -1.799], [-2.518, 1.454, -0.257], [-3.777, 3.634, -0.257], [0.0, 1.454, -0.257], [-1.259, 3.634, -0.257], [-10.071, 1.454, -0.257], [-11.33, 3.634, -0.257], [-7.553, 1.454, -0.257], [-8.812, 3.634, -0.257], [-5.036, 1.454, -0.257], [-6.294, 3.634, -0.257], [-1.259, 2.18, 0.257], [-2.518, 4.361, 0.257], [-11.33, 2.18, 0.257], [0.0, 4.361, 0.257], [-8.812, 2.18, 0.257], [-10.071, 4.361, 0.257], [-6.294, 2.18, 0.257], [-7.553, 4.361, 0.257], [-3.777, 2.18, 0.257], [-5.036, 4.361, 0.257], [-1.259, 2.18, 1.799], [-2.518, 4.361, 1.799], [-11.33, 2.18, 1.799], [0.0, 4.361, 1.799], [-8.812, 2.18, 1.799], [-10.071, 4.361, 1.799], [-6.294, 2.18, 1.799], [-7.553, 4.361, 1.799], [-3.777, 2.18, 1.799], [-5.036, 4.361, 1.799], [0.0, 2.907, 2.313], [-1.259, 0.727, 2.313], [-10.071, 2.907, 2.313], [-11.33, 0.727, 2.313], [-7.553, 2.907, 2.313], [-8.812, 0.727, 2.313], [-5.036, 2.907, 2.313], [-6.294, 0.727, 2.313], [-2.518, 2.907, 2.313], [-3.777, 0.727, 2.313], [0.0, 2.907, 3.854], [-1.258, 0.726, 3.854], [-10.072, 2.906, 3.854], [-11.331, 0.727, 3.854], [-7.553, 2.907, 3.854], [-8.812, 0.726, 3.854], [-5.035, 2.907, 3.854], [-6.294, 0.726, 3.854], [-2.518, 2.906, 3.854], [-3.776, 0.726, 3.854], [-11.33, 3.634, 4.369], [-3.776, 3.634, 4.368], [-8.813, 3.633, 4.367], [-7.553, 1.453, 4.368], [-2.518, 1.453, 4.368], [-0.0, 1.454, 4.369], [-10.071, 1.453, 4.368], [-6.294, 3.633, 4.367], [-1.259, 3.633, 4.367], [-5.035, 1.453, 4.367], [-7.553, 1.452, 5.91], [-6.295, 3.634, 5.909], [-8.813, 3.633, 5.909], [-11.33, 3.634, 5.911], [-10.072, 1.454, 5.91], [-2.517, 1.453, 5.91], [-5.036, 1.453, 5.909], [-3.776, 3.632, 5.91], [-1.259, 3.633, 5.91], [-0.0, 1.453, 5.912], [-7.554, 4.36, 6.424], [-8.812, 2.18, 6.423], [-2.517, 4.36, 6.423], [-5.035, 4.36, 6.424], [-3.776, 2.179, 6.425], [-6.294, 2.18, 6.423], [-0.001, 4.361, 6.426], [-11.33, 2.181, 6.426], [-1.259, 2.18, 6.425], [-10.071, 4.361, 6.423], [-5.036, 4.357, 7.971], [-8.812, 2.18, 7.971], [-7.551, 0.002, 7.97], [-3.777, 2.179, 7.973], [-6.296, 2.18, 7.97], [-2.52, 0.0, 7.971], [-10.072, 4.362, 7.97], [-0.001, 4.359, 7.974], [-11.329, 2.182, 7.974], [-1.26, 2.179, 7.974], [-8.812, 0.726, 8.47], [-7.554, 2.909, 8.469], [-2.519, 2.908, 8.472], [-3.779, 0.726, 8.473], [-1.26, 0.725, 8.474], [-10.07, 2.909, 8.473], [-5.036, 2.904, 8.477], [-12.59, 2.906, 8.476], [-6.292, 0.727, 8.474], [-11.331, 0.728, 8.475], [-3.784, 0.733, 9.834], [-7.555, 2.906, 9.832], [-5.034, 2.9, 9.837], [-12.59, 2.899, 9.836], [-8.81, 0.728, 9.835], [-11.338, 0.734, 9.834], [-6.289, 0.728, 9.836], [-2.52, 2.902, 9.839], [-10.069, 2.905, 9.838], [-1.253, 0.73, 9.841], [-9.237, 2.89, 12.923], [-7.95, 0.71, 12.92], [-1.651, 0.711, 12.915], [-2.942, 2.89, 12.915], [-10.297, 0.71, 13.375], [-0.596, 2.891, 13.377], [-3.998, 0.71, 13.38], [-6.889, 2.89, 13.378], [-10.862, 2.891, 14.289], [-0.032, 0.711, 14.289], [-6.325, 0.71, 14.289], [-4.564, 2.891, 14.286], [-8.592, 1.8, 15.112], [-8.592, 3.982, 15.112], [-2.298, 1.801, 15.11], [-2.298, 3.981, 15.11], [-4.637, 0.711, 15.892], [-6.254, 2.891, 15.892], [-10.932, 0.711, 15.892], [-12.549, 2.891, 15.892], [-10.18, 2.891, 16.698], [-3.886, 2.891, 16.698], [-7.005, 0.71, 16.699], [-0.712, 0.711, 16.698], [-9.389, 0.71, 17.484], [-3.096, 0.711, 17.484], [-7.796, 2.891, 17.484], [-1.502, 2.891, 17.483], [-5.445, 1.8, 18.296], [-11.74, 1.802, 18.295], [-5.445, 3.982, 18.296], [-11.74, 3.981, 18.295], [-7.796, 0.711, 19.107], [-1.504, 0.711, 19.104], [-9.389, 2.891, 19.107], [-3.096, 2.891, 19.106], [-7.004, 2.891, 19.892], [-0.712, 2.891, 19.89], [-3.886, 0.711, 19.892], [-10.179, 0.711, 19.89]]}}], "notes_on_the_results": {"notes": ["the search could add or remove atoms at the chemical potentials given, as if from a reservoir, and the interface energy includes what that gained; had the two crystals been their only source, with pure elements left over, the same cells would give −2.52 J/m², or less if those elements reacted in turn"]}, "run_times": ["structure search with the learned potential PET-MAD, 5 runs (181 to 281 atoms): 1,323 to 2,518 s each on 16 vCPUs (AMD EPYC).", "r²SCAN relaxation in our DFT code (280 atoms): 1,215 s on 16 vCPUs (AMD EPYC).", "r²SCAN single point in our DFT code (280 atoms): 1,051 s on 16 vCPUs (AMD EPYC)."]}